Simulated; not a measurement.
{"material": "amorphous SiO₂/largely crystalline HfO₂ with an oxide layer of 75% Tc and 25% Nb", "family": "dipole layers between amorphous silica and largely crystalline hafnia", "design": {"dopant": "Nb", "codopant": "Tc", "share": 75}, "added_cations_1e14_per_cm2": {"Nb": 1.81, "Tc": 5.44}, "method": "Learned potentials made this structure. NEP89 quenched the two films, and PET-MAD relaxed them, and then, with every mass set to 25 u, melted the middle of the stack at 5000 K, held it at 3200 K for 4.5 ps, cooled it to 1400 K in 9 ps and then to 100 K, and relaxed it. r²SCAN at 500 eV (PAW, Γ point, dipole correction) then relaxed it for up to 12 steps, towards 0.12 eV/Å. Atoms tagged 0 stayed where the potentials put them, and those tagged 2 moved as one body. The undoped stacks' and crystalline oxides' values were calculated beforehand in the DFT code, with the same PAW files. A threshold shift is the vacuum step of a blank, which is the same stack with a layer of HfO₂, less this stack's. In trials with Tc alone, no chain of bonds joined the silica to the hafnia in 8 of 11 cells. The shift of such a cell is that of two separate faces with the oxide between them, and not of a bonded gate stack.", "check_against_measurements": "This method missed its check: for six elements, differences between mean shifts were 0.32 V off, where 0.25 was allowed and predicting no change gives 0.44. That supports a large change's direction, and not its size. The other quantities are unchecked. No measured shift was compared for Nb. No measured shift was compared for Tc.", "limits": "There is no silicon channel, gate metal or fixed charge, and the layer was put at the interface by hand. The potentials have no explicit long-range electrostatics. PET-MAD's energies favour large dipoles more than r²SCAN's do, so it probably exaggerates differences between layers. The slab's free faces can set its gap. The melt's height is fixed by an assumed volume for each oxide, which the added thickness mostly repeats.", "note": "This is one small glass. Its step scatters from glass to glass by 0.6 to 1.2 V, depending on the layer, so only the mean of many is a prediction. A state's shares are as the DFT code divides it among the atoms, and another division would give other shares.", "zero_of_the_shifts": "The blank only adds HfO₂ to HfO₂, which should shift nothing, yet its vacuum step lies 0.26 ± 0.05 V from that of the stack with no layer, for an unknown cause. So the zero of these shifts is unsure by about that much, and those from the blank were mostly more negative than the measured ones.", "r2SCAN": {"vacuum_step_hafnia_less_silica_eV": -2.894, "slab_gap_eV": 1.647, "highest_filled_state_shares": {"O": 0.97, "Si": 0.03, "Hf": 0.0, "Tc": 0.0, "Nb": 0.0}, "lowest_empty_state_shares": {"O": 0.45, "Si": 0.0, "Hf": 0.03, "Tc": 0.51, "Nb": 0.0}, "threshold_shift_V": 1.804, "largest_force_left_eV_per_angstrom": 0.146, "dopants": {"Nb": {"effective_coordination_number": 5.42, "oxygen_bond_angstrom": 1.973, "share_of_its_oxygens_on_Si": 0.0, "share_of_its_oxygens_on_Hf": 1.0}, "Tc": {"effective_coordination_number": 3.82, "oxygen_bond_angstrom": 1.713, "share_of_its_oxygens_on_Si": 0.0, "share_of_its_oxygens_on_Hf": 0.42}}, "Si_O_Si_bridges": 48, "oxygens_on_one_Si": 0, "O_O_bonds": 0}, "structure_from_the_learned_potentials": {"cell_angstrom": [10.5, 10.5, 32.0], "elements": "O O O Si O O Si Si O O O O O O Si O O Si Si O O O Si O O Si Si Si Si O O O Si Si O O O O O O O O O Si O Si O O O O O O Si Si Si O Si O Si O Si O O Si O Si Si O O O O O O O Hf Hf O O O Hf O O O Hf O Hf Hf O O O O Hf O Hf O O Hf O Hf O Hf O O Hf O Hf O O O O O O Hf O O O O Hf Hf Hf O O O O O Hf O Hf O O O Hf Hf Hf O O Hf O Hf O O O O O Tc O O Nb O Tc O O O O O Nb O O Tc Tc O O Tc O O O O O O O O O O O O Tc O O", "tags": "0101010001001100011110011111000000101000011100110011001110000000111100112121111221111222211111112111122221221222211122112221111212112112212211211111111111111111111111111111111111", "positions_angstrom": [[1.491, 1.993, 8.866], [2.283, 4.139, 10.27], [9.067, 2.102, 5.36], [4.643, 9.293, 11.791], [9.126, 8.83, 7.517], [2.652, 5.713, 12.301], [10.117, 4.784, 8.241], [3.852, 3.66, 6.529], [1.049, 8.034, 7.584], [4.732, 8.823, 10.235], [8.272, 7.332, 5.517], [5.706, 0.946, 8.087], [7.367, 2.15, 9.795], [0.368, 10.104, 9.108], [5.2, 6.271, 7.143], [8.322, 10.027, 5.322], [3.523, 3.583, 8.089], [0.709, 0.975, 9.874], [2.119, 4.222, 11.881], [0.533, 4.2, 12.225], [8.824, 8.829, 11.77], [2.605, 4.09, 5.616], [10.39, 8.672, 8.52], [1.673, 0.742, 11.173], [9.301, 6.187, 11.781], [8.437, 2.084, 11.025], [7.592, 9.863, 11.467], [9.714, 4.666, 11.407], [1.323, 4.971, 5.991], [8.034, 4.657, 5.714], [4.728, 7.453, 6.137], [4.507, 6.543, 8.591], [7.152, 0.854, 8.838], [3.943, 8.838, 6.433], [2.607, 7.376, 10.168], [4.949, 4.838, 6.439], [10.039, 4.68, 9.817], [9.481, 3.463, 7.537], [6.614, 1.457, 5.641], [8.233, 0.871, 7.619], [0.058, 4.29, 5.251], [7.363, 10.065, 9.837], [0.285, 8.994, 20.491], [3.844, 7.886, 9.253], [1.112, 4.947, 7.619], [1.286, 8.006, 5.972], [9.87, 1.681, 10.396], [3.754, 1.988, 10.177], [4.82, 10.1, 6.006], [6.773, 6.34, 7.404], [8.559, 3.555, 11.695], [10.062, 7.715, 9.769], [9.26, 3.594, 5.92], [5.319, 1.043, 6.496], [2.757, 2.935, 9.304], [2.905, 8.106, 15.574], [3.097, 1.453, 11.568], [9.29, 6.03, 7.602], [9.034, 8.709, 5.893], [0.013, 8.662, 5.243], [8.076, 6.075, 6.52], [2.578, 8.879, 5.583], [1.52, 6.485, 5.494], [8.101, 0.973, 5.996], [6.225, 9.351, 12.204], [2.424, 7.261, 11.795], [9.89, 7.654, 11.382], [0.883, 7.766, 12.071], [3.565, 8.89, 8.012], [4.25, 2.17, 6.1], [4.061, 0.29, 12.142], [7.979, 0.865, 12.012], [6.896, 5.406, 26.05], [4.001, 0.22, 20.64], [4.184, 5.643, 26.15], [4.498, 9.141, 22.342], [9.888, 0.605, 18.41], [5.194, 3.534, 22.669], [5.639, 2.162, 20.474], [4.301, 1.74, 26.19], [8.208, 0.291, 26.192], [7.6, 0.093, 16.517], [7.953, 2.176, 21.026], [1.243, 3.731, 20.884], [2.655, 0.835, 22.772], [6.966, 7.333, 25.364], [1.402, 3.599, 24.581], [5.263, 7.356, 26.583], [10.482, 3.523, 26.169], [3.179, 5.638, 17.362], [7.576, 4.115, 22.975], [7.218, 8.752, 17.617], [0.12, 5.568, 20.914], [1.739, 10.459, 21.138], [8.293, 1.343, 23.838], [2.964, 2.556, 20.32], [9.559, 9.113, 25.985], [2.983, 2.837, 17.629], [3.955, 5.329, 22.328], [5.626, 0.48, 22.659], [1.51, 7.029, 21.202], [8.025, 8.091, 26.757], [8.311, 6.216, 24.219], [9.174, 5.142, 25.744], [5.692, 1.989, 24.757], [3.49, 1.253, 18.762], [2.715, 2.149, 25.108], [4.895, 5.43, 24.335], [0.298, 10.293, 22.752], [2.33, 5.055, 25.587], [2.979, 0.032, 26.349], [8.484, 9.046, 24.275], [6.386, 3.911, 24.602], [4.958, 7.146, 22.112], [2.446, 6.476, 23.102], [2.496, 3.642, 22.715], [10.258, 6.802, 26.23], [4.174, 8.969, 25.819], [6.508, 6.918, 20.688], [9.369, 8.831, 22.422], [4.632, 3.69, 26.664], [5.492, 0.05, 26.31], [8.019, 3.33, 25.648], [5.406, 5.105, 20.739], [2.656, 5.417, 20.762], [9.218, 5.514, 22.383], [7.833, 4.867, 15.232], [9.386, 1.834, 25.526], [5.501, 4.085, 17.386], [0.207, 0.385, 26.137], [3.332, 9.343, 24.059], [4.055, 1.973, 21.936], [6.828, 0.15, 24.684], [9.592, 1.617, 22.218], [7.85, 7.597, 16.101], [2.878, 7.383, 26.045], [1.688, 0.253, 24.616], [0.795, 4.038, 18.862], [1.294, 6.86, 24.838], [5.799, 8.804, 24.416], [0.321, 1.91, 24.045], [0.038, 5.133, 24.162], [0.836, 8.829, 24.953], [5.301, 1.361, 17.746], [0.283, 5.62, 18.211], [2.816, 2.829, 12.454], [6.479, 2.302, 15.346], [6.728, 3.708, 21.251], [9.129, 5.801, 18.382], [0.072, 9.597, 18.586], [0.114, 7.299, 22.781], [6.944, 10.371, 19.05], [3.208, 0.106, 16.92], [3.413, 8.225, 18.333], [1.849, 0.086, 19.119], [6.729, 0.404, 20.751], [10.068, 3.585, 22.153], [7.87, 5.096, 20.686], [7.04, 6.342, 15.061], [3.668, 8.918, 16.82], [6.436, 7.452, 18.843], [0.534, 5.655, 16.561], [6.811, 1.634, 16.839], [5.414, 6.191, 15.523], [1.101, 6.999, 18.963], [0.839, 9.196, 17.149], [6.202, 9.035, 21.136], [8.223, 7.326, 21.707], [8.465, 10.381, 21.475], [5.412, 8.944, 16.573], [3.591, 8.217, 12.462], [7.892, 2.615, 17.666], [9.094, 8.613, 18.474], [7.08, 6.812, 13.45], [0.586, 1.691, 20.875], [3.888, 4.189, 16.85], [3.769, 3.983, 15.186], [2.717, 8.666, 21.458]]}, "structure_after_r2SCAN": {"cell_angstrom": [10.5, 10.5, 32.0], "elements": "O O O Si O O Si Si O O O O O O Si O O Si Si O O O Si O O Si Si Si Si O O O Si Si O O O O O O O O O Si O Si O O O O O O Si Si Si O Si O Si O Si O O Si O Si Si O O O O O O O Hf Hf O O O Hf O O O Hf O Hf Hf O O O O Hf O Hf O O Hf O Hf O Hf O O Hf O Hf O O O O O O Hf O O O O Hf Hf Hf O O O O O Hf O Hf O O O Hf Hf Hf O O Hf O Hf O O O O O Tc O O Nb O Tc O O O O O Nb O O Tc Tc O O Tc O O O O O O O O O O O O Tc O O", "tags": "0101010001001100011110011111000000101000011100110011001110000000111100112121111221111222211111112111122221221222211122112221111212112112212211211111111111111111111111111111111111", "positions_angstrom": [[1.491, 1.993, 8.866], [2.275, 4.132, 10.272], [9.067, 2.102, 5.36], [4.634, 9.287, 11.791], [9.126, 8.83, 7.517], [2.649, 5.717, 12.28], [10.117, 4.784, 8.241], [3.852, 3.66, 6.529], [1.049, 8.034, 7.584], [4.723, 8.816, 10.242], [8.272, 7.332, 5.517], [5.706, 0.946, 8.087], [7.368, 2.147, 9.798], [0.37, 10.1, 9.116], [5.2, 6.271, 7.143], [8.322, 10.027, 5.322], [3.523, 3.583, 8.089], [0.709, 0.975, 9.87], [2.11, 4.22, 11.881], [0.523, 4.204, 12.217], [8.809, 8.82, 11.782], [2.605, 4.09, 5.616], [10.39, 8.672, 8.52], [1.679, 0.738, 11.166], [9.276, 6.187, 11.791], [8.436, 2.079, 11.025], [7.584, 9.86, 11.467], [9.703, 4.669, 11.404], [1.323, 4.971, 5.991], [8.034, 4.657, 5.714], [4.728, 7.453, 6.137], [4.507, 6.543, 8.591], [7.152, 0.854, 8.838], [3.943, 8.838, 6.433], [2.598, 7.387, 10.163], [4.949, 4.838, 6.439], [10.032, 4.685, 9.819], [9.481, 3.463, 7.537], [6.614, 1.457, 5.641], [8.233, 0.871, 7.619], [0.058, 4.29, 5.251], [7.356, 10.064, 9.841], [-1.383, 8.704, 20.157], [3.841, 7.882, 9.246], [1.112, 4.947, 7.619], [1.286, 8.006, 5.972], [9.871, 1.675, 10.405], [3.755, 1.986, 10.171], [4.82, 10.1, 6.006], [6.773, 6.34, 7.404], [8.557, 3.549, 11.701], [10.052, 7.717, 9.771], [9.26, 3.594, 5.92], [5.319, 1.043, 6.496], [2.756, 2.936, 9.301], [1.3, 7.525, 15.383], [3.101, 1.451, 11.558], [9.29, 6.03, 7.602], [9.034, 8.709, 5.893], [0.013, 8.662, 5.243], [8.076, 6.075, 6.52], [2.578, 8.879, 5.583], [1.52, 6.485, 5.494], [8.101, 0.973, 5.996], [6.217, 9.344, 12.21], [2.411, 7.261, 11.783], [9.876, 7.648, 11.378], [0.87, 7.759, 12.066], [3.565, 8.89, 8.012], [4.25, 2.17, 6.1], [4.06, 0.288, 12.146], [7.975, 0.86, 12.015], [5.263, 5.147, 25.62], [2.277, -0.011, 20.158], [2.55, 5.384, 25.72], [2.865, 8.859, 21.923], [8.162, 0.319, 18.02], [3.549, 3.26, 22.226], [4.004, 1.891, 20.04], [2.667, 1.481, 25.759], [6.574, 0.032, 25.762], [5.917, -0.154, 16.1], [6.306, 1.916, 20.635], [-0.395, 3.483, 20.436], [1.012, 0.575, 22.339], [5.332, 7.074, 24.933], [-0.232, 3.34, 24.151], [3.629, 7.097, 26.153], [8.848, 3.264, 25.739], [1.39, 5.258, 17.338], [5.927, 3.868, 22.544], [5.638, 8.471, 17.19], [-1.517, 5.321, 20.492], [0.058, 10.16, 20.747], [6.655, 1.09, 23.414], [1.318, 2.314, 19.814], [7.925, 8.854, 25.555], [1.233, 2.426, 17.064], [2.323, 5.072, 21.891], [3.958, 0.214, 22.188], [-0.14, 6.777, 20.796], [6.391, 7.832, 26.326], [6.678, 5.957, 23.789], [7.541, 4.884, 25.314], [4.058, 1.73, 24.326], [1.752, 0.916, 18.296], [1.081, 1.89, 24.678], [3.261, 5.171, 23.905], [-1.35, 10.041, 22.369], [0.696, 4.796, 25.157], [1.345, -0.227, 25.919], [6.85, 8.787, 23.844], [4.752, 3.652, 24.172], [3.336, 6.878, 21.705], [0.811, 6.213, 22.683], [0.855, 3.372, 22.259], [8.624, 6.544, 25.799], [2.54, 8.71, 25.389], [4.866, 6.653, 20.245], [7.733, 8.561, 21.966], [2.998, 3.431, 26.234], [3.858, -0.209, 25.88], [6.386, 3.071, 25.218], [3.756, 4.846, 20.306], [1.015, 5.173, 20.338], [7.572, 5.252, 21.954], [6.735, 4.601, 15.075], [7.752, 1.576, 25.096], [3.705, 3.8, 17.027], [-1.427, 0.126, 25.707], [1.695, 9.093, 23.638], [2.381, 1.72, 21.458], [5.194, -0.109, 24.254], [7.957, 1.366, 21.792], [6.461, 7.402, 15.722], [1.244, 7.124, 25.615], [0.054, -0.006, 24.186], [-0.835, 3.817, 18.422], [-0.34, 6.601, 24.408], [4.165, 8.545, 23.986], [-1.32, 1.67, 23.614], [-1.606, 4.856, 23.724], [-0.798, 8.57, 24.522], [3.57, 1.015, 17.332], [-1.315, 5.415, 17.774], [2.816, 2.826, 12.446], [4.833, 2.126, 15.043], [5.08, 3.448, 20.814], [7.528, 5.559, 17.934], [-1.615, 9.325, 18.156], [-1.538, 7.031, 22.384], [5.328, 10.108, 18.616], [1.53, -0.385, 16.54], [1.976, 7.864, 18.059], [0.117, -0.312, 18.694], [5.095, 0.148, 20.318], [8.423, 3.326, 21.698], [6.227, 4.827, 20.249], [5.909, 6.01, 14.662], [2.115, 8.465, 16.495], [4.842, 7.177, 18.396], [-1.052, 5.474, 16.129], [5.112, 1.359, 16.494], [4.254, 5.811, 14.926], [-0.565, 6.831, 18.548], [-1.007, 8.943, 16.649], [4.53, 8.773, 20.677], [6.562, 7.062, 21.29], [6.822, 10.124, 21.052], [3.835, 8.548, 16.126], [3.565, 8.226, 12.474], [6.123, 2.311, 17.432], [7.442, 8.308, 18.25], [6.172, 6.36, 13.037], [-1.034, 1.419, 20.454], [2.083, 3.931, 16.549], [1.939, 4.1, 14.892], [1.088, 8.4, 21.056]]}, "run_times": ["melt and quench of 2 cells with the learned potential PET-MAD, 64 runs (178 atoms): 2,289 to 5,426 s each on 4 vCPUs (AMD EPYC, Intel Xeon).", "r²SCAN relaxation, 127 runs (178 atoms): 216 to 880 s each on 16 vCPUs (AMD EPYC, Intel Xeon).", "HSE06 single point, 4 runs (178 atoms): 954 to 1,669 s each on 16 vCPUs (AMD EPYC, Intel Xeon)."]}